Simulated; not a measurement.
{"formula": "Rb4HfO4", "space_group": "P-1", "property": "band gap", "method": {"name": "HSE06, without phonons or spin–orbit coupling, but for the values that name the coupling", "program": "dft", "known_error": "In our tests on crystals other than halides to which it gave 4 to 6 eV, HSE06 missed 14 measured band gaps by 0.4 eV on average, nearly always too narrow, and 28 edges of absorption by as much, either way."}, "notes": ["The change that spin–orbit coupling makes to the gap is from HSE06 made self-consistent with it.", "Coordinates of k are in the reciprocal axes of the conventional cell."], "structure": {"cell": {"a": 6.821, "b": 6.824, "c": 10.166, "alpha": 71.69, "beta": 79.36, "gamma": 66.41}, "sites": [["Rb", "2i", 0.2159, 0.4642, 0.1207], ["Rb", "2i", 0.2367, 0.262, 0.5298], ["Rb", "2i", 0.2606, 0.9089, 0.3356], ["Rb", "2i", 0.2756, 0.0105, 0.9424], ["Hf", "2i", 0.2766, 0.6551, 0.7462], ["O", "2i", 0.0457, 0.7939, 0.872], ["O", "2i", 0.1374, 0.6611, 0.5918], ["O", "2i", 0.4469, 0.3539, 0.8511], ["O", "2i", 0.4602, 0.8317, 0.6898]], "relaxed_in": "r²SCAN", "starting_structure": "a calculated one from the Open Quantum Materials Database"}, "values": {"band_gap_eV": 4.09, "gap_type": "indirect", "valence_top_at": "zone-boundary point k = (0.5, 0.5, 0)", "conduction_bottom_at": "Γ", "least_direct_gap_eV": 4.17, "least_direct_gap_at": "Γ", "band_gap_with_spin_orbit_eV": 4.09, "least_direct_gap_with_spin_orbit_eV": 4.17}, "ground_state": {"method": "r²SCAN", "program": "dft", "energy_above_hull_meV_per_atom": 0, "band_gap_eV": 3.21, "band_gap_with_spin_orbit_eV": 3.21, "magnetic_order": "none"}, "run_times": {"this_property": ["HSE06 single point with band energies, 2 runs (18 atoms): 19 s (12 k-points, bands at 1 k-point) and 25 s (18 k-points, bands at 6 k-points) on 16 vCPUs (Intel Xeon).", "HSE06+SOC single point with band energies (18 atoms, 12 k-points, bands at 1 k-point): 63 s on 32 vCPUs (Intel Xeon).", "Together these used 45 vCPU-minutes."]}}